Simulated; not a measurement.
{"material": "amorphous Pr₀.₇Be₀.₃O₁.₃₅ on InGaAs₂", "family": "amorphous insulators on silicon, germanium and other cubic channels", "design": {"channel": "InGaAs2", "host": "Pr", "guest": "Be", "share": 0.3, "nitrogen": 0}, "what": "one periodic stack of amorphous Pr₀.₇Be₀.₃O₁.₃₅ and InGaAs₂(001), with two interfaces", "formula": "Be18Ga24In24Pr42As40O93", "method": "A stack is periodic, with two abrupt interfaces on InGaAs₂(001), and has no native oxide, interlayer, hydrogen or fixed charge. Both of the channel's faces end in Ga and In. The insulator has just enough extra anions to take the electrons of the faces' cut bonds. The channel is an unstrained, ordered cell of eight atoms, and not a random alloy. The insulator was melted and quenched between the faces by the learned potential PET-MAD, with every mass set to 25 u, under restraints that keep the channel whole, its back bonds free of anions, the anions apart and the film unpolarised. Then r²SCAN relaxed it for up to about eight steps at one k-point, with the channel's inner planes held, and lined up the two sides by the potentials at their atoms. The insulator's edges are medians over 6 cells of the glass alone, which PET-MAD quenched and r²SCAN relaxed. They are from PBE0 with 1/ε∞ of exact exchange, in one snapshot of PET-MAD's zero-point and 300 K vibrations. The channel's edges are HSE06's at r²SCAN's lattice, with the valence edge raised as spin–orbit coupling raises r²SCAN's. The code is our DFT code, but for the channel's lattice and spin–orbit shift and the glass's ε∞, which are VASP's.", "check_against_measurements": {"summary": "This method failed its check, against internal photoemission from one group on 12 channels and photoemission from seven groups on silicon. Between channels, a change in the insulator's conduction edge over the channel's valence edge was 0.68 eV off (root mean square), where 0.5 was allowed and predicting no change gives 0.70. A change of insulator was 0.69 eV off for electrons, against 0.64, and 0.87 for holes, against 0.92. Without silica, both were about twice as far off as predicting no change. Against internal photoemission, the conduction edges of insulators other than silica lay 0.5 eV too low on silicon, on average, and 0.5 eV too high on germanium. Barriers for holes were 0.7 eV too high on average, and Al₂O₃'s and HfO₂'s on silicon 0.9 to 2.3 eV too high. Nine of the alloy channels weren't compared, SiGe among them. The channel's gap, which the barrier for electrons subtracts, is unchecked, as are the density, the permittivity and the bonds.", "properties": {}}, "known_limit": "Where our DFT code holds a lanthanide's 4f shell in the core, it uses pslibrary's PAW files with an added f projector. That projector was set by agreement with VASP, so a repeat in VASP isn't wholly independent.", "caveats": ["The potential feels no long-range field, and it sets where the ions near the interface end up, and so the interface's dipole. Melting eight pairs again in r²SCAN moved their mean barriers by up to 0.7 eV, and the standard errors leave that out.", "A stack has a gap if r²SCAN gives it over 0.3 eV at its one k-point. The others are averaged in, and the mean is unsound if they are the majority.", "The learned potential treated Pr as La. DFT has Pr with its 4f shell in the core, so the edges leave out any 4f levels.", "By our own rule, a cell is partly crystallised if its cations' strongest Bragg peak is over half a perfect crystal's. Glassy ones have 0.15 to 0.4 of it, and some lie between.", "The hybrid's gaps of these glasses can miss those of real films by about 2 eV either way. Silica's is 9.9 eV against a measured 8.9 (Afanas'ev and Stesmans, 2000)."], "this_stack": {"electron_barrier_ev": 2.664, "hole_barrier_ev": 2.29, "r2scan_gap_at_one_k_point_ev": 1.483}, "mean_of_all_stacks": {"electron_barrier_ev": 2.903, "hole_barrier_ev": 2.051, "percent_with_a_gap": 90.0}, "partly_crystallised": false, "strongest_bragg_peak_of_the_cations": 0.186, "mean_atom_of_the_channel_faces": {"bonds_to_insulator_anions": 2.062, "bonds_to_insulator_cations": 0.062, "bonds_along_the_face": 0.0, "share_with_under_four_bonds": 0.062}, "largest_force_left_ev_angstrom": 0.291, "quench_ps": 13.8, "structure_from_learned_potential": {"lattice_angstrom": [[11.782, 0.0, 0.0], [0.0, 11.782, 0.0], [0.0, 0.0, 33.183]], "sites_fractional": [["Ga", 0.0152, 0.004, 0.4436], ["In", 0.2349, 0.2207, 0.4369], ["Ga", 0.0136, 0.5123, 0.4458], ["In", 0.2692, 0.7655, 0.4612], ["Ga", 0.4902, 0.9915, 0.4383], ["In", 0.7956, 0.3001, 0.4457], ["Ga", 0.5185, 0.5177, 0.4332], ["In", 0.7522, 0.7138, 0.4463], ["As", 0.1192, 0.3775, 0.4006], ["As", 0.3897, 0.1244, 0.3942], ["As", 0.1232, 0.8638, 0.4044], ["As", 0.3771, 0.6389, 0.4014], ["As", 0.6305, 0.3747, 0.3981], ["As", 0.8903, 0.1339, 0.4029], ["As", 0.6307, 0.8708, 0.4036], ["As", 0.8967, 0.623, 0.398], ["Ga", 0.0018, 0.2527, 0.3548], ["In", 0.2453, 0.9931, 0.3554], ["Ga", 0.0064, 0.7553, 0.3554], ["In", 0.2541, 0.5053, 0.3555], ["Ga", 0.5054, 0.2538, 0.3535], ["In", 0.7538, 0.0052, 0.3564], ["Ga", 0.5016, 0.7532, 0.3565], ["In", 0.756, 0.5045, 0.3531], ["As", 0.1151, 0.125, 0.3107], ["As", 0.385, 0.375, 0.3107], ["As", 0.1151, 0.625, 0.3107], ["As", 0.385, 0.875, 0.3107], ["As", 0.6151, 0.125, 0.3107], ["As", 0.885, 0.375, 0.3107], ["As", 0.6151, 0.625, 0.3107], ["As", 0.885, 0.875, 0.3107], ["Ga", 0.0, 0.0, 0.2663], ["In", 0.25, 0.25, 0.2663], ["Ga", 0.0, 0.5, 0.2663], ["In", 0.25, 0.75, 0.2663], ["Ga", 0.5, 0.0, 0.2663], ["In", 0.75, 0.25, 0.2663], ["Ga", 0.5, 0.5, 0.2663], ["In", 0.75, 0.75, 0.2663], ["As", 0.1151, 0.375, 0.2219], ["As", 0.385, 0.125, 0.2219], ["As", 0.1151, 0.875, 0.2219], ["As", 0.385, 0.625, 0.2219], ["As", 0.6151, 0.375, 0.2219], ["As", 0.885, 0.125, 0.2219], ["As", 0.6151, 0.875, 0.2219], ["As", 0.885, 0.625, 0.2219], ["Ga", 0.0, 0.25, 0.1775], ["In", 0.25, 0.0, 0.1775], ["Ga", 0.0, 0.75, 0.1775], ["In", 0.25, 0.5, 0.1775], ["Ga", 0.5, 0.25, 0.1775], ["In", 0.75, 0.0, 0.1775], ["Ga", 0.5, 0.75, 0.1775], ["In", 0.75, 0.5, 0.1775], ["As", 0.1151, 0.125, 0.1331], ["As", 0.385, 0.375, 0.1331], ["As", 0.1151, 0.625, 0.1331], ["As", 0.385, 0.875, 0.1331], ["As", 0.6151, 0.125, 0.1331], ["As", 0.885, 0.375, 0.1331], ["As", 0.6151, 0.625, 0.1331], ["As", 0.885, 0.875, 0.1331], ["Ga", 0.0001, 0.0018, 0.0901], ["In", 0.2519, 0.2527, 0.0877], ["Ga", 0.9994, 0.4966, 0.089], ["In", 0.2563, 0.7468, 0.0899], ["Ga", 0.5087, 0.9918, 0.09], ["In", 0.7557, 0.2456, 0.0862], ["Ga", 0.497, 0.4993, 0.089], ["In", 0.7468, 0.7516, 0.0893], ["As", 0.1185, 0.3792, 0.0411], ["As", 0.3994, 0.119, 0.0458], ["As", 0.116, 0.8729, 0.0481], ["As", 0.3926, 0.63, 0.0426], ["As", 0.6107, 0.3737, 0.0436], ["As", 0.9, 0.1211, 0.0399], ["As", 0.6256, 0.8809, 0.0422], ["As", 0.8763, 0.6182, 0.0467], ["Ga", 0.0396, 0.2258, 0.9953], ["In", 0.2304, 0.0251, 0.0107], ["Ga", 0.9917, 0.7507, 0.0075], ["In", 0.2198, 0.5502, 0.0035], ["Ga", 0.5352, 0.2201, 0.0009], ["In", 0.7935, 0.97, 0.9952], ["Ga", 0.5187, 0.7471, 0.9978], ["In", 0.7201, 0.521, 0.001], ["O", 0.2249, 0.9974, 0.7221], ["Pr", 0.988, 0.9552, 0.6943], ["Pr", 0.7059, 0.1753, 0.8296], ["O", 0.6603, 0.1359, 0.9844], ["Be", 0.1283, 0.4388, 0.6671], ["O", 0.1435, 0.3966, 0.5502], ["O", 0.8096, 0.0997, 0.6487], ["Be", 0.8612, 0.5386, 0.7811], ["O", 0.7928, 0.8524, 0.7909], ["Pr", 0.8401, 0.4955, 0.5381], ["O", 0.6337, 0.6578, 0.9757], ["Be", 0.8969, 0.3916, 0.8538], ["Pr", 0.3102, 0.0339, 0.5128], ["Pr", 0.5264, 0.5502, 0.8345], ["Pr", 0.4631, 0.3104, 0.7646], ["Pr", 0.9986, 0.2937, 0.7436], ["Pr", 0.7314, 0.018, 0.4959], ["O", 0.9214, 0.9405, 0.4822], ["O", 0.0477, 0.5423, 0.6497], ["Be", 0.7626, 0.2245, 0.5526], ["O", 0.784, 0.8997, 0.8708], ["O", 0.1062, 0.5965, 0.479], ["Pr", 0.7221, 0.8018, 0.7225], ["O", 0.1622, 0.7514, 0.8902], ["O", 0.1342, 0.0162, 0.8629], ["Pr", 0.3347, 0.6892, 0.9044], ["Be", 0.313, 0.4871, 0.6675], ["O", 0.4629, 0.2216, 0.9517], ["O", 0.6434, 0.8704, 0.533], ["Be", 0.6403, 0.647, 0.6366], ["O", 0.006, 0.8312, 0.7528], ["Pr", 0.0491, 0.2404, 0.5196], ["O", 0.9374, 0.4749, 0.7468], ["O", 0.4673, 0.9573, 0.8798], ["O", 0.837, 0.4519, 0.8191], ["O", 0.7858, 0.0884, 0.5561], ["Pr", 0.0292, 0.1837, 0.8797], ["Pr", 0.7792, 0.9483, 0.6041], ["O", 0.3841, 0.4033, 0.7001], ["O", 0.4125, 0.4971, 0.8842], ["Pr", 0.3364, 0.3537, 0.9236], ["O", 0.0066, 0.4425, 0.8743], ["Pr", 0.5298, 0.2779, 0.5114], ["O", 0.366, 0.6035, 0.6568], ["O", 0.8925, 0.0572, 0.9188], ["Pr", 0.4315, 0.6515, 0.7227], ["Be", 0.5421, 0.8972, 0.5608], ["O", 0.8527, 0.3043, 0.689], ["Pr", 0.2833, 0.2801, 0.5847], ["Pr", 0.2117, 0.3592, 0.8204], ["Be", 0.2946, 0.6058, 0.7964], ["Pr", 0.4593, 0.976, 0.74], ["O", 0.8036, 0.1892, 0.7652], ["O", 0.3715, 0.9138, 0.461], ["O", 0.6064, 0.6828, 0.6797], ["O", 0.5593, 0.6591, 0.5996], ["O", 0.913, 0.8431, 0.9729], ["O", 0.3176, 0.9172, 0.802], ["O", 0.2354, 0.3049, 0.7495], ["Be", 0.2681, 0.406, 0.7239], ["O", 0.369, 0.8394, 0.6939], ["O", 0.3687, 0.6956, 0.8321], ["O", 0.2484, 0.7531, 0.5876], ["Pr", 0.1084, 0.9606, 0.7928], ["O", 0.143, 0.85, 0.6679], ["O", 0.0838, 0.6475, 0.9824], ["O", 0.64, 0.2621, 0.5751], ["O", 0.9793, 0.2902, 0.9499], ["Pr", 0.9956, 0.7748, 0.5201], ["Be", 0.7723, 0.0004, 0.9042], ["O", 0.6084, 0.6197, 0.4609], ["Pr", 0.1498, 0.9516, 0.6032], ["Pr", 0.0559, 0.6334, 0.7314], ["O", 0.2361, 0.4258, 0.6345], ["O", 0.0544, 0.2552, 0.8131], ["Pr", 0.5658, 0.4329, 0.6028], ["O", 0.1211, 0.1025, 0.4674], ["Be", 0.8545, 0.9178, 0.8296], ["O", 0.7459, 0.5677, 0.6291], ["O", 0.0695, 0.0834, 0.6488], ["O", 0.6065, 0.3507, 0.6849], ["O", 0.8757, 0.6577, 0.7004], ["O", 0.4505, 0.428, 0.4712], ["O", 0.5589, 0.0528, 0.7994], ["Pr", 0.7683, 0.4854, 0.6987], ["O", 0.1487, 0.1241, 0.5597], ["Pr", 0.705, 0.1685, 0.7032], ["O", 0.4412, 0.8105, 0.9557], ["O", 0.4169, 0.8623, 0.553], ["O", 0.5411, 0.7964, 0.763], ["O", 0.1507, 0.1347, 0.9737], ["O", 0.4225, 0.1515, 0.5553], ["Be", 0.7228, 0.435, 0.797], ["O", 0.7327, 0.2359, 0.5003], ["O", 0.9797, 0.6169, 0.5674], ["O", 0.7951, 0.4539, 0.9501], ["O", 0.1982, 0.5002, 0.7054], ["Be", 0.9169, 0.7891, 0.7887], ["O", 0.6105, 0.6992, 0.8676], ["O", 0.3153, 0.0658, 0.6301], ["O", 0.6791, 0.1029, 0.8957], ["O", 0.5375, 0.0811, 0.4813], ["Pr", 0.2811, 0.4746, 0.4998], ["O", 0.271, 0.2601, 0.4969], ["Pr", 0.7825, 0.2406, 0.9378], ["O", 0.4609, 0.1823, 0.7066], ["O", 0.3429, 0.6724, 0.5137], ["O", 0.7083, 0.9225, 0.9423], ["Be", 0.3278, 0.7862, 0.7999], ["O", 0.977, 0.8414, 0.8323], ["O", 0.9664, 0.8616, 0.5846], ["Pr", 0.0373, 0.634, 0.8478], ["Pr", 0.5343, 0.0101, 0.9403], ["Be", 0.4759, 0.3123, 0.6792], ["Be", 0.3025, 0.7814, 0.5434], ["Pr", 0.3387, 0.0671, 0.8492], ["Pr", 0.1644, 0.5696, 0.5934], ["Pr", 0.5071, 0.1149, 0.6157], ["O", 0.8815, 0.2986, 0.5629], ["Pr", 0.9861, 0.4994, 0.9411], ["Pr", 0.5608, 0.6705, 0.5268], ["O", 0.8383, 0.8566, 0.6629], ["O", 0.8198, 0.6838, 0.5036], ["Pr", 0.2417, 0.1643, 0.6857], ["Pr", 0.4164, 0.7781, 0.6271], ["O", 0.2403, 0.5157, 0.9428], ["O", 0.3926, 0.5093, 0.7818], ["O", 0.9166, 0.4106, 0.4749], ["O", 0.924, 0.6545, 0.7902], ["O", 0.8822, 0.0498, 0.8214], ["O", 0.636, 0.9786, 0.7089], ["Pr", 0.9131, 0.6855, 0.6327], ["O", 0.2024, 0.8521, 0.5174], ["O", 0.089, 0.3097, 0.6768], ["O", 0.9237, 0.672, 0.9063], ["O", 0.8424, 0.2819, 0.8719], ["Pr", 0.7405, 0.7316, 0.918], ["O", 0.224, 0.2537, 0.8826], ["O", 0.9915, 0.0807, 0.7498], ["O", 0.7195, 0.5321, 0.7657], ["O", 0.6209, 0.3612, 0.8086], ["Pr", 0.6011, 0.8701, 0.8286], ["Be", 0.2445, 0.8878, 0.6954], ["Pr", 0.0124, 0.8803, 0.9034], ["O", 0.1769, 0.5521, 0.8081], ["Pr", 0.9428, 0.2373, 0.6325], ["O", 0.3766, 0.236, 0.817], ["O", 0.6485, 0.4958, 0.5419], ["O", 0.2788, 0.7114, 0.7649], ["Be", 0.8906, 0.0984, 0.779], ["O", 0.5708, 0.9302, 0.6051], ["O", 0.4038, 0.4142, 0.5558], ["O", 0.4405, 0.2936, 0.6332]]}, "structure_after_r2scan": {"lattice_angstrom": [[11.782, 0.0, 0.0], [0.0, 11.782, 0.0], [0.0, 0.0, 33.183]], "sites_fractional": [["Ga", 0.0115, 0.0075, 0.4457], ["In", 0.2352, 0.2209, 0.4392], ["Ga", 0.0157, 0.5108, 0.4443], ["In", 0.2618, 0.7676, 0.4605], ["Ga", 0.4838, 0.9925, 0.44], ["In", 0.7945, 0.2965, 0.4449], ["Ga", 0.5182, 0.5169, 0.4357], ["In", 0.7495, 0.7149, 0.4456], ["As", 0.1209, 0.375, 0.3999], ["As", 0.3883, 0.1263, 0.3946], ["As", 0.1186, 0.8665, 0.4047], ["As", 0.3779, 0.6398, 0.4023], ["As", 0.6294, 0.3762, 0.3984], ["As", 0.8911, 0.1341, 0.4017], ["As", 0.6261, 0.8719, 0.4045], ["As", 0.8957, 0.6242, 0.3976], ["Ga", 0.0027, 0.2525, 0.3547], ["In", 0.245, 0.9933, 0.3563], ["Ga", 0.0057, 0.7558, 0.3555], ["In", 0.2559, 0.5066, 0.3564], ["Ga", 0.5055, 0.2546, 0.3541], ["In", 0.7523, 0.0038, 0.3576], ["Ga", 0.5009, 0.7526, 0.3571], ["In", 0.7559, 0.5042, 0.3536], ["As", 0.1151, 0.125, 0.3107], ["As", 0.385, 0.375, 0.3107], ["As", 0.1151, 0.625, 0.3107], ["As", 0.385, 0.875, 0.3107], ["As", 0.6151, 0.125, 0.3107], ["As", 0.885, 0.375, 0.3107], ["As", 0.6151, 0.625, 0.3107], ["As", 0.885, 0.875, 0.3107], ["Ga", 0.0, 0.0, 0.2663], ["In", 0.25, 0.25, 0.2663], ["Ga", 0.0, 0.5, 0.2663], ["In", 0.25, 0.75, 0.2663], ["Ga", 0.5, 0.0, 0.2663], ["In", 0.75, 0.25, 0.2663], ["Ga", 0.5, 0.5, 0.2663], ["In", 0.75, 0.75, 0.2663], ["As", 0.1151, 0.375, 0.2219], ["As", 0.385, 0.125, 0.2219], ["As", 0.1151, 0.875, 0.2219], ["As", 0.385, 0.625, 0.2219], ["As", 0.6151, 0.375, 0.2219], ["As", 0.885, 0.125, 0.2219], ["As", 0.6151, 0.875, 0.2219], ["As", 0.885, 0.625, 0.2219], ["Ga", 0.0, 0.25, 0.1775], ["In", 0.25, 0.0, 0.1775], ["Ga", 0.0, 0.75, 0.1775], ["In", 0.25, 0.5, 0.1775], ["Ga", 0.5, 0.25, 0.1775], ["In", 0.75, 0.0, 0.1775], ["Ga", 0.5, 0.75, 0.1775], ["In", 0.75, 0.5, 0.1775], ["As", 0.1151, 0.125, 0.1331], ["As", 0.385, 0.375, 0.1331], ["As", 0.1151, 0.625, 0.1331], ["As", 0.385, 0.875, 0.1331], ["As", 0.6151, 0.125, 0.1331], ["As", 0.885, 0.375, 0.1331], ["As", 0.6151, 0.625, 0.1331], ["As", 0.885, 0.875, 0.1331], ["Ga", 0.9973, 0.0015, 0.0891], ["In", 0.2492, 0.2541, 0.0874], ["Ga", 0.9975, 0.4968, 0.0876], ["In", 0.2556, 0.7473, 0.0895], ["Ga", 0.5082, 0.9915, 0.0883], ["In", 0.752, 0.2471, 0.0856], ["Ga", 0.4934, 0.5021, 0.0885], ["In", 0.7422, 0.7558, 0.0879], ["As", 0.113, 0.3749, 0.0398], ["As", 0.3904, 0.1174, 0.0453], ["As", 0.1094, 0.8657, 0.0474], ["As", 0.3854, 0.6287, 0.0414], ["As", 0.6017, 0.3722, 0.0436], ["As", 0.8902, 0.1177, 0.0396], ["As", 0.6237, 0.8836, 0.039], ["As", 0.8692, 0.617, 0.0457], ["Ga", 0.0271, 0.2219, 0.9945], ["In", 0.219, 0.0224, 0.0109], ["Ga", 0.9881, 0.7426, 0.0045], ["In", 0.2162, 0.5414, 0.0006], ["Ga", 0.5204, 0.2218, 0.9995], ["In", 0.7984, 0.9722, 0.9869], ["Ga", 0.507, 0.7499, 0.9955], ["In", 0.7053, 0.5237, 0.001], ["O", 0.1912, 0.9961, 0.7236], ["Pr", 0.9502, 0.9559, 0.6934], ["Pr", 0.6786, 0.1838, 0.8316], ["O", 0.6432, 0.1353, 0.9836], ["Be", 0.1009, 0.4358, 0.6741], ["O", 0.1477, 0.4024, 0.5507], ["O", 0.7891, 0.0918, 0.6562], ["Be", 0.8212, 0.5451, 0.7844], ["O", 0.7611, 0.8614, 0.7887], ["Pr", 0.8385, 0.5013, 0.5335], ["O", 0.6177, 0.6548, 0.9729], ["Be", 0.87, 0.3941, 0.8558], ["Pr", 0.3011, 0.0376, 0.5161], ["Pr", 0.4903, 0.5724, 0.819], ["Pr", 0.4412, 0.2746, 0.767], ["Pr", 0.9563, 0.2963, 0.7474], ["Pr", 0.7285, 0.0209, 0.5005], ["O", 0.9151, 0.9453, 0.4837], ["O", 0.0222, 0.5449, 0.6562], ["Be", 0.7643, 0.2334, 0.5508], ["O", 0.7535, 0.8971, 0.8697], ["O", 0.113, 0.5897, 0.4768], ["Pr", 0.6821, 0.7979, 0.722], ["O", 0.1315, 0.738, 0.8892], ["O", 0.104, 0.0149, 0.8636], ["Pr", 0.3162, 0.6796, 0.9003], ["Be", 0.2806, 0.4814, 0.6692], ["O", 0.4502, 0.2249, 0.9496], ["O", 0.6279, 0.88, 0.5389], ["Be", 0.6015, 0.6443, 0.6407], ["O", 0.9731, 0.8283, 0.7508], ["Pr", 0.046, 0.2505, 0.522], ["O", 0.8916, 0.4754, 0.7503], ["O", 0.4475, 0.9727, 0.8763], ["O", 0.805, 0.46, 0.8237], ["O", 0.7802, 0.0978, 0.5601], ["Pr", 0.007, 0.188, 0.8795], ["Pr", 0.7485, 0.9544, 0.6072], ["O", 0.3723, 0.4255, 0.6998], ["O", 0.3865, 0.501, 0.8711], ["Pr", 0.3394, 0.3541, 0.9131], ["O", 0.9833, 0.4419, 0.8744], ["Pr", 0.5186, 0.266, 0.5136], ["O", 0.3104, 0.6035, 0.6509], ["O", 0.8625, 0.049, 0.9249], ["Pr", 0.3765, 0.6569, 0.7173], ["Be", 0.5197, 0.9103, 0.5644], ["O", 0.8126, 0.3072, 0.691], ["Pr", 0.2811, 0.2805, 0.587], ["Pr", 0.1899, 0.3663, 0.8204], ["Be", 0.2442, 0.6166, 0.7921], ["Pr", 0.418, 0.9718, 0.7389], ["O", 0.7826, 0.194, 0.7694], ["O", 0.3635, 0.9171, 0.4619], ["O", 0.557, 0.6804, 0.6823], ["O", 0.5329, 0.6616, 0.6011], ["O", 0.9178, 0.8425, 0.9705], ["O", 0.29, 0.9259, 0.8018], ["O", 0.2389, 0.3105, 0.7526], ["Be", 0.2711, 0.4335, 0.735], ["O", 0.3322, 0.8444, 0.6891], ["O", 0.3222, 0.6942, 0.8271], ["O", 0.2195, 0.7522, 0.5844], ["Pr", 0.0801, 0.9547, 0.7902], ["O", 0.1068, 0.8574, 0.6666], ["O", 0.0729, 0.6308, 0.9799], ["O", 0.6503, 0.2895, 0.5688], ["O", 0.9608, 0.2851, 0.9497], ["Pr", 0.9884, 0.7825, 0.5256], ["Be", 0.7457, 0.9952, 0.9041], ["O", 0.6028, 0.627, 0.4619], ["Pr", 0.117, 0.9656, 0.605], ["Pr", 0.0199, 0.6291, 0.7341], ["O", 0.2048, 0.4051, 0.6398], ["O", 0.0355, 0.2545, 0.8126], ["Pr", 0.5632, 0.4404, 0.5976], ["O", 0.1152, 0.1096, 0.4689], ["Be", 0.8257, 0.9198, 0.8294], ["O", 0.7046, 0.5598, 0.6371], ["O", 0.0357, 0.0913, 0.6499], ["O", 0.5754, 0.3319, 0.7056], ["O", 0.8334, 0.6539, 0.7035], ["O", 0.4506, 0.4221, 0.4719], ["O", 0.5344, 0.0871, 0.7886], ["Pr", 0.7273, 0.4804, 0.7058], ["O", 0.146, 0.1258, 0.5598], ["Pr", 0.6786, 0.1594, 0.711], ["O", 0.43, 0.8101, 0.9524], ["O", 0.3954, 0.869, 0.5548], ["O", 0.5013, 0.7896, 0.7662], ["O", 0.1338, 0.1255, 0.9735], ["O", 0.4186, 0.1452, 0.5621], ["Be", 0.6886, 0.44, 0.8033], ["O", 0.7336, 0.2299, 0.4984], ["O", 0.9625, 0.6166, 0.5711], ["O", 0.7717, 0.4429, 0.9512], ["O", 0.1789, 0.5012, 0.7094], ["Be", 0.8837, 0.7922, 0.7872], ["O", 0.5656, 0.7105, 0.8618], ["O", 0.277, 0.0898, 0.6332], ["O", 0.6582, 0.0994, 0.8954], ["O", 0.5333, 0.079, 0.4831], ["Pr", 0.2839, 0.4786, 0.5024], ["O", 0.2839, 0.2534, 0.4984], ["Pr", 0.7636, 0.2374, 0.9388], ["O", 0.4102, 0.1582, 0.707], ["O", 0.3386, 0.677, 0.5138], ["O", 0.6862, 0.9137, 0.9416], ["Be", 0.2916, 0.7938, 0.7977], ["O", 0.9461, 0.8409, 0.8307], ["O", 0.9391, 0.8737, 0.5855], ["Pr", 0.9983, 0.6308, 0.8472], ["Pr", 0.5166, 0.0116, 0.9388], ["Be", 0.4609, 0.3403, 0.6814], ["Be", 0.2818, 0.7834, 0.5423], ["Pr", 0.2992, 0.0715, 0.852], ["Pr", 0.1442, 0.5668, 0.6003], ["Pr", 0.4659, 0.1056, 0.6328], ["O", 0.8856, 0.3039, 0.5623], ["Pr", 0.9566, 0.4966, 0.9407], ["Pr", 0.5501, 0.688, 0.5275], ["O", 0.8042, 0.8472, 0.663], ["O", 0.828, 0.6886, 0.5006], ["Pr", 0.2032, 0.1747, 0.6922], ["Pr", 0.3854, 0.7761, 0.6239], ["O", 0.2631, 0.5154, 0.9417], ["O", 0.3362, 0.5182, 0.7723], ["O", 0.917, 0.4088, 0.4733], ["O", 0.8851, 0.6593, 0.791], ["O", 0.8543, 0.052, 0.8246], ["O", 0.5944, 0.9734, 0.7048], ["Pr", 0.8754, 0.6739, 0.6364], ["O", 0.188, 0.8525, 0.5146], ["O", 0.0494, 0.3131, 0.6849], ["O", 0.8849, 0.6641, 0.9062], ["O", 0.8194, 0.2823, 0.8725], ["Pr", 0.7021, 0.7294, 0.9125], ["O", 0.1921, 0.2606, 0.8845], ["O", 0.9605, 0.0774, 0.7507], ["O", 0.6777, 0.5406, 0.773], ["O", 0.5892, 0.362, 0.8114], ["Pr", 0.573, 0.8819, 0.8266], ["Be", 0.2073, 0.8914, 0.6944], ["Pr", 0.991, 0.8757, 0.9008], ["O", 0.1285, 0.5556, 0.8018], ["Pr", 0.9091, 0.2392, 0.6362], ["O", 0.355, 0.2447, 0.8274], ["O", 0.6535, 0.5295, 0.5427], ["O", 0.229, 0.7289, 0.7623], ["Be", 0.866, 0.0983, 0.7823], ["O", 0.5426, 0.9361, 0.6093], ["O", 0.4034, 0.4134, 0.556], ["O", 0.4489, 0.3055, 0.6362]]}, "definitions": "The barrier for holes is the channel's valence edge less the insulator's, and that for electrons is the insulator's conduction edge less the channel's. By our own rule, the glass's valence edge passes over one filled level for every 20 anions, which in oxides usually puts it 0.2 to 0.7 eV under the highest, and with nitrogen can put it further. Its conduction edge passes over up to as many empty levels that are spread over fewer than ten atoms.", "run_times": ["r²SCAN and HSE06 on the channel's crystal in our DFT code (8 atoms): 279 s on 16 vCPUs (AMD EPYC).", "melt, quench and vibrations of the glass with PET-MAD, 6 runs (101 atoms): 842 to 1,648 s each on 4 vCPUs (AMD EPYC, Intel Xeon).", "r²SCAN relaxation of the glass in our DFT code, 6 runs (101 atoms): 229 to 1,074 s each on 16 vCPUs (AMD EPYC, Intel Xeon).", "levels of the glass in our DFT code, once with HSE06 and twice with dielectric-dependent PBE0, 6 runs (101 atoms): 242 to 368 s each on 16 vCPUs (Intel Xeon).", "melt and quench of the insulator on the channel with PET-MAD, 10 runs (241 atoms): 451 to 1,499 s each on 16 vCPUs (AMD EPYC, Intel Xeon).", "r²SCAN relaxation of the stack in our DFT code, 10 runs (241 atoms): 397 to 1,358 s each on 16 vCPUs (AMD EPYC, Intel Xeon)."]}